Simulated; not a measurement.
{"formula": "MoSeS", "space_group": "R3m", "property": "point defect", "of": {"defect": "Se on Mo's site"}, "method": {"name": "DD-RSH-CAM supercell at one k-point, with the atoms held where r²SCAN+rVV10 left them after a search in PBEsol, and corrected for its size", "program": "VASP 6.6.1, with our DFT code for the band gap and the permittivities, and pydefect 0.10.1 for the correction", "known_error": "This sort of defect wasn't checked systematically, but donors' levels deeper than 0.1 eV were 0.4 eV from measured ones on average, and anion vacancies' 0.2 eV."}, "notes": ["Charges from +2 to −4 were calculated, in a supercell of 48 atoms whose images lie 9.8 Å apart. There, at one mean-value k-point, away from Γ, VASP relaxed 29 defect structures with PBEsol, and then, with r²SCAN+rVV10, the best at each charge that the defect held. A relaxation stops, often at its first step in the second functional, once it is predicted to gain under 4 meV more in the first or 8 meV in the second, and that gain is counted. One that runs out of steps may have up to 50 meV left. The size correction (after Kumagai and Oba) uses a static permittivity of 6.6 to 16.0 by axis.", "Only the nearest neighbours are listed, so longer bonds may be left out."], "caution": "Some of these results are doubtful; see the notes after them.", "values": {"host_band_gap_eV": 1.35, "stable_charges": [0, -1, -2], "transition_levels": [{"charges": "0/-1", "above_valence_band_eV": 0.53, "below_conduction_band_eV": 0.81}, {"charges": "-1/-2", "above_valence_band_eV": 1.24, "below_conduction_band_eV": 0.11}]}, "structure": {"cell": {"a": 3.241, "c": 19.07}, "sites": [["Mo", "3a", 0, 0, 0], ["Se", "3a", 0, 0, 0.2447], ["S", "3a", 0, 0, 0.4131]], "relaxed_in": "r²SCAN+rVV10", "starting_structure": "a calculated one from the Open Quantum Materials Database"}, "ground_state": {"method": "r²SCAN+rVV10", "program": "our DFT code", "energy_above_hull_meV_per_atom": 7, "magnetic_order": "none"}, "notes_on_the_results": {"notes": ["VASP then ran DD-RSH-CAM on five of the defect's structures and on the perfect cell, with the atoms held. Those are the states that were stable in r²SCAN or might become so, and the hybrid hasn't tested any other charge. The valence-band top is the perfect cell's highest level, moved by r²SCAN's step from its k-point to the true top, and the gap of 1.3 eV is DD-RSH-CAM's by our DFT code. DD-RSH-CAM's share of exact exchange falls from 100% at short range to 8% at long range, which is the inverse of the crystal's electronic permittivity, and is half way between at 0.4 Å. Where a band edge is made of d levels whose shell isn't full, DD-RSH-CAM's gap can be far too wide: by 1 to 3 eV in the monoxides from MnO to NiO (Liu et al., 2020, J. Phys.: Condens. Matter 32, 015502). In our tests it is 0.7 eV too wide in TiO₂, whose shell is empty, and in LiCoO₂, whose cobalt has no moment, it is 6.5 eV where HSE06 gives 4.2.", "As the Fermi level rises through the gap, the defect's charge goes from 0 to −1, then −2. (0/−1) lies 0.53 eV above the valence-band top and 0.81 eV below the conduction-band bottom. (−1/−2) lies 1.24 eV above the valence-band top and 0.11 eV below the conduction-band bottom. No positive state was found to be stable in the gap (though the crossing (+1/0) lies only 0.05 eV inside the valence band).", "Counting from the valence-band top, the study from r²SCAN+rVV10's energies, in HSE06's gap of 1.4 eV, has (0/−1) at 0.59 eV; (−1/−2) at 1.11 eV. That puts (0/−1) 0.79 eV and (−1/−2) 0.26 eV below HSE06's conduction-band bottom.", "At a charge of 0, it has 2 S at 2.42 Å, 3 Se at 2.51 to 3.06 Å and 2 Mo at 2.75 Å, where Mo had 3 S at 2.41 Å and 3 Se at 2.52 Å (of which 1 S is now 3.11 Å away), and lies 0.7 Å off the site. At a charge of −1, with one unpaired electron and 54% of the atoms' spin on two Mo, it has 2 S at 2.41 Å, 2 Se at 2.51 Å and 2 Mo at 2.75 Å, where Mo had 3 S at 2.41 Å and 3 Se at 2.52 Å (of which 1 Se is now 3.13 Å away and 1 S is now 3.04 Å away), and lies 0.7 Å off the site. At a charge of −2, it has 2 S at 2.37 Å, 2 Se at 2.58 Å and 2 Mo at 2.78 to 2.81 Å, where Mo had 3 S at 2.41 Å and 3 Se at 2.52 Å (of which 1 Se is now 3.17 Å away and 1 S is now 2.88 Å away), and lies 0.6 Å off the site.", "That near the conduction-band bottom, and at so high a charge, (−1/−2) may not lie in the gap at all, given the error of the correction for the cell's size.", "The remaining notes are on the crystal's structure and ground state.", "At its size, the gap in r²SCAN+rVV10 is typically 20 to 40% too narrow, by our tests, and can be under half the real one."]}, "run_times": {"this_property": ["Our DFT code, r²SCAN DFPT permittivity and Born charges with their ground state (3 atoms, 338 k-points, further k-points of its own for the field's response): 16 s on 4 vCPUs (AMD EPYC).", "Our DFT code, RPA@r²SCAN dielectric matrix at one q-point with its ground state (3 atoms, 16 k-points, 519 empty bands, 150 eV screening cutoff): 6 s on 4 vCPUs (AMD EPYC).", "Our DFT code, DD-RSH-CAM single point (3 atoms, 432 k-points): 16 s on 16 vCPUs (AMD EPYC).", "Our DFT code, DD-RSH-CAM's screened stand-in single point with band energies (3 atoms, 432 k-points, bands at 3 k-points): 47 s on 16 vCPUs (AMD EPYC).", "Our DFT code, r²SCAN single point, 2 runs (3 atoms): 3 s (196 k-points) and 4 s (722 k-points) on 4 vCPUs (AMD EPYC).", "Our DFT code, r²SCAN single point with band energies, 3 runs (3 atoms): from 4 s (196 k-points, bands at 37 k-points) to 6 s (432 k-points, bands at 4 k-points) on 4 vCPUs (AMD EPYC), summing to 16 s.", "Our DFT code, HSE06 single point with band energies (3 atoms, 432 k-points, bands at 3 k-points): 39 s on 16 vCPUs (AMD EPYC).", "Our DFT code, r²SCAN DFPT Γ-point phonons, permittivity and Born charges with their ground state (3 atoms, 338 k-points, further k-points of its own for the field's response): 28 s on 4 vCPUs (AMD EPYC).", "pydefect, finite-size charge corrections, 33 runs: 2 to 3 s each on 4 vCPUs, summing to 83 s.", "Its runs, timed or not, include those on the perfect crystal, and the semilocal search for the defect's structures."]}}